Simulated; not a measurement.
{"formula": "Cs2PtH6", "space_group": "Fm-3m", "property": "Seebeck coefficient against doping and temperature", "of": {"carriers": "electrons"}, "method": {"name": "Boltzmann equation at a constant relaxation time, on HSE06's bands with spin–orbit coupling, as our own script fitted them to its levels and r²SCAN's", "program": "The DFT code and BoltzTraP2 26.3.1", "known_error": "In our only tests with gaps over 1 eV in r²SCAN, on three oxides and TiCoSb, whose gaps reach 2.2 eV, it fell short of all 14 measured coefficients, typically by a third."}, "notes": ["BoltzTraP2 interpolated the bands from 60 k-points that symmetry leaves distinct, and misses further points near the edges by about 1 meV.", "Each mass is that of one parabolic band with as many electrons and the same conductivity or Seebeck coefficient.", "While one sign of carrier conducts, the coefficient depends on how the relaxation time changes with energy, and not on its length. The second set of values has scattering in proportion to the density of states, which in doped crystals missed measurements by more, nearly always falling short, and sometimes had the wrong sign.", "The highest power factor is sought among the dopings of 10¹⁷ to 10²¹ per cm³ that give the coefficient the carriers' own sign, and leave the Fermi level within 0.5 eV of the gap.", "Doping only moves the Fermi level in the static crystal's bands, which is crude at 10²¹ per cm³. Phonon drag and polarons are left out, and whether the crystal can be so doped or so heated isn't calculated.", "The remaining notes are on the crystal's structure and ground state.", "The gap in r²SCAN is typically 20 to 30% too narrow, by our tests.", "With spin–orbit coupling a gap in r²SCAN is usually too narrow, so it needn't be nearer the real one than the gap without."], "structure": {"cell": {"a": 8.978}, "sites": [["Cs", "8c", 0.25, 0.25, 0.25], ["Pt", "4a", 0, 0, 0], ["H", "24e", 0.1828, 0, 0]], "relaxed_in": "r²SCAN", "starting_structure": "a calculated one from the Materials Project"}, "values": {"net_doping_per_cm3": [1e+18, 1e+19, 1e+20, 1e+21], "seebeck_coefficient_microvolt_per_K": {"300 K": [-599, -402, -212, -71], "600 K": [-690, -492, -296, -117], "900 K": [-734, -536, -338, -147]}, "seebeck_coefficient_with_scattering_by_density_of_states_microvolt_per_K": {"300 K": [-544, -348, -163, -51], "600 K": [-643, -445, -252, -102], "900 K": [-703, -505, -310, -140]}, "conductivity_over_relaxation_time_1e18_per_ohm_m_s": {"300 K": [0.029, 0.29, 2.9, 27], "600 K": [0.028, 0.28, 2.7, 26], "900 K": [0.026, 0.26, 2.6, 25]}, "fermi_level_above_the_conduction_band_bottom_eV": {"300 K": [-0.12, -0.05, 0.02, 0.15], "600 K": [-0.29, -0.17, -0.04, 0.13], "900 K": [-0.48, -0.3, -0.12, 0.11]}, "conductivity_mass_in_electron_masses": {"300 K": [0.97, 0.97, 0.98, 1.1], "600 K": [1.0, 1.0, 1.0, 1.1], "900 K": [1.1, 1.1, 1.1, 1.1]}, "seebeck_mass_in_electron_masses": {"300 K": [2.3, 2.3, 2.3, 2.4], "600 K": [2.3, 2.3, 2.3, 2.2], "900 K": [2.1, 2.1, 2.1, 2.0]}, "highest_power_factor_over_relaxation_time_1e10_W_per_m_K2_s": {"300 K": 15, "600 K": 38, "900 K": 55}, "doping_at_that_power_factor_per_cm3": {"300 K": 4e+20, "600 K": 6e+20, "900 K": 8e+20}, "seebeck_coefficient_at_that_power_factor_microvolt_per_K": {"300 K": -120, "600 K": -153, "900 K": -169}, "gap_of_these_bands_eV": 4.77}, "ground_state": {"method": "r²SCAN", "program": "dft", "energy_above_hull_meV_per_atom": 0, "magnetic_order": "none"}, "notes_on_the_results": {"notes": ["The bands are r²SCAN's, corrected by a fit to HSE06's own levels at 60 k-points. Near the edges the fit misses a point that is left out of it by about 10 meV, on average.", "The bands have a gap of 4.77 eV, against a gap of 4.12 eV in r²SCAN with spin–orbit coupling.", "Within 0.3 eV of their bottom, the conduction bands have minima at X (3 valleys). Valleys with a barrier of under 15 meV between them count as one."]}, "run_times": {"this_property": ["r²SCAN+SOC single point with band energies, 2 runs (9 atoms, 4×4×4 k-mesh): 8 s (bands at 4 k-points) and 12 s (bands at 16 k-points) on 4 vCPUs (AMD EPYC).", "r²SCAN+SOC single point with band energies, 2 runs (9 atoms, 4×4×4 k-mesh): 5 s (bands at 20 k-points) and 8 s (bands at 44 k-points) on 16 vCPUs (AMD EPYC).", "Gaussian-process model of a hybrid's correction to the bands, 4 runs: 1 to 2 s each on 4 vCPUs (Intel Xeon), summing to 5 s.", "HSE06+SOC single point with band energies, 3 runs (9 atoms, 3×3×3 k-mesh, light settings): from 20 s (bands at 8 k-points) to 37 s (bands at 28 k-points) on 16 vCPUs (AMD EPYC), summing to 87 s.", "BoltzTraP2, band interpolation and Boltzmann transport (9 atoms, 7 bands, 60 irreducible k-points): 5 s on 4 vCPUs (Intel Xeon).", "BoltzTraP2, band interpolation and search for valleys (9 atoms, 7 bands, 60 irreducible k-points): 2 s on 4 vCPUs (Intel Xeon).", "Together these used 29 vCPU-minutes."]}}